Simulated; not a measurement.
{"formula": "BaAuGe", "space_group": "P2_13", "property": "orbital make-up of the electronic states", "method": {"name": "r²SCAN, with Löwdin's projections of the states", "program": "our DFT code", "known_error": "In our tests on 61 crystals, our DFT code and VASP agreed within 0.05 eV on a centre and 1 point on a share nine times in ten, but another choice of orbitals often changes a share by 10 to 60% of itself, and typically moves a centre by 0.1 eV, or by 0.3 for an early metal's d and 0.7 for a metal's p."}, "notes": ["Our DFT code projects the states on free atoms' orbitals, made orthogonal by Löwdin's method, and our own script averages over energy, so counts and shares are approximate.", "A shell's centre is the mean energy of the middle 80% of its filled states, over all its element's atoms, and its marks are the means around their 10% and 90% points. Its count includes its share of the bonds, so a formally empty shell has one too.", "Energies are from the Fermi level, and states are counted down to −12 eV, or −17 for Ba 5p, Ge 4s and Ge 4p. A shell may have gaps between its marks, so its centre is a mean and needn't be a level. Weight in a distant band can pull a mark far out, and the centre too.", "Densities of states are of both spins, and are converged to about 5%, except beside narrow peaks and in dips. Those at the Fermi level are averaged over about 0.1 eV, so beside a steep edge they take in its tail.", "The rest of the states lies in shells that aren't named, such as most elements' outer s, or in no orbital, as between the atoms. Most metals' empty p shells aren't projected on, so their neighbours' counts and shares take in part of that weight.", "The empty d shell of Ba is projected on for the shares, and not for the counts.", "The d shell of Ba is wide enough to take in part of the neighbours' states, so its weight at the Fermi level can be too high.", "These states are calculated without spin–orbit coupling, which would split Au 5d and Ba 5p."], "values": {"filled_shells": {"Ba 5p": {"electrons_per_atom": 6.0, "centre_eV": -13.91, "lower_mark_eV": -14.2, "upper_mark_eV": -13.5}, "Au 5d": {"electrons_per_atom": 9.6, "centre_eV": -4.96, "lower_mark_eV": -5.8, "upper_mark_eV": -4.0}, "Ge 4s": {"electrons_per_atom": 1.7, "centre_eV": -8.42, "lower_mark_eV": -9.7, "upper_mark_eV": -3.0}, "Ge 4p": {"electrons_per_atom": 3.6, "centre_eV": -2.43, "lower_mark_eV": -5.8, "upper_mark_eV": -0.3}}, "states_at_the_fermi_level_per_eV_per_atom": 0.29, "mean_states_per_eV_per_atom_in_ranges_from_the_fermi_level": {"−1.5 to 0 eV": 0.52, "−0.3 to 0 eV": 0.73, "0 to 0.3 eV": 0.23, "0 to 1.5 eV": 0.46}, "shares_at_the_fermi_level_percent": {"Ge 4p": 45, "Ba 5d": 35, "Au 5d": 10, "Ge 4s": 2, "the rest": 9}, "states_at_the_fermi_level_per_eV_per_atom_of_its_element": {"Ba 5d": 0.3, "Au 5d": 0.083, "Ge 4s": 0.014, "Ge 4p": 0.39}}, "structure": {"cell": {"a": 6.941}, "sites": [["Ba", "4a", 0.1092, 0.1092, 0.1092], ["Au", "4a", 0.4025, 0.4025, 0.4025], ["Ge", "4a", 0.8233, 0.8233, 0.8233]], "relaxed_in": "r²SCAN", "starting_structure": "a calculated one from the Alexandria database"}, "ground_state": {"method": "r²SCAN", "program": "our DFT code", "energy_above_hull_meV_per_atom": 32, "magnetic_order": "none"}, "notes_on_the_results": {"notes": ["Within 1.5 eV of the Fermi level the density of states, per eV and atom and averaged over about 0.1 eV, is highest (0.83) at −0.20 eV. It stays above half of that from −0.38 to −0.03 eV. Within 1.5 eV of the Fermi level it is lowest (0.14) at +0.80 eV."]}, "run_times": {"this_property": ["Our DFT code, r²SCAN single point with density of states, 2 runs (12 atoms, 5×5×5 k-mesh, 10×10×10 k-mesh for the density of states): 39 s each on 16 vCPUs (AMD EPYC).", "Of these, the runs added for the analysis of the shells (methods run: r²SCAN) used 10 vCPU-minutes.", "Of these, the runs added for the analysis of the Fermi level (methods run: r²SCAN) used 10 vCPU-minutes.", "A calculation may also rest on runs that weren't added for it."]}}